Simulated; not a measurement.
{"formula": "SrTiO3", "space_group": "Pm-3m", "property": "relaxed structure and ground state", "method": {"name": "revPBE", "program": "dft", "in_general": "The crystal is relaxed with density functional theory in a plane-wave PAW code, using revPBE, a GGA functional, with spin. DFT starts from a learned potential's guess (PET-MAD or PET-OMat) where that lies near the starting structure, and from the starting structure too where the guess goes far. A few collinear magnetic orders are tried wherever a moment survives, and the relaxation keeps the starting symmetry unless such an order lowers it. All this is at 0 K, for perfectly ordered crystals, without zero-point energy, spin–orbit coupling, a Hubbard U or long-range dispersion forces."}, "values": {"volume_Å3_per_atom": 12.44, "density_g_per_cm3": 4.9, "formation_energy_eV_per_atom": -2.962, "band_gap_eV": 1.83, "least_direct_gap_eV": 2.2, "magnetic_order": "none"}, "structure": {"cell": {"a": 3.962}, "sites": [["Sr", "1a", 0, 0, 0], ["Ti", "1b", 0.5, 0.5, 0.5], ["O", "3c", 0, 0.5, 0.5]], "relaxed_in": "revPBE", "starting_structure": "a measured one from the Crystallography Open Database", "before_relaxation": {"space_group": "Pm-3m", "cell": {"a": 3.905}, "sites": [["Sr", "1a", 0, 0, 0], ["Ti", "1b", 0.5, 0.5, 0.5], ["O", "3c", 0, 0.5, 0.5]]}}, "measured": ["Measured at an unlisted temperature: a = 3.905 Å (Longo et al., Physical Chemistry Chemical Physics, 2010; COD 7212245). The relaxed volume is 4.4% larger."], "notes_on_the_results": {"notes": ["Relaxed SrTiO₃: space group Pm-3m, 5 atoms in the primitive cell, 12.44 Å³ per atom, 4.90 g/cm³", "Neighbours: Sr has 12 O at 2.80 Å [SrO₁₂ cuboctahedron]. Ti has 6 O at 1.98 Å [TiO₆ octahedron]. O has 2 Ti at 1.98 Å (180° apart) and 4 Sr at 2.80 Å. The shortest Sr–Ti distance is 3.43 Å, Sr–Sr 3.96 Å and Ti–Ti 3.96 Å.", "Formation energy: −2.962 eV per atom, from fcc Sr (space group Fm-3m, ferromagnetic in revPBE, unlike the real metal), hcp Ti (space group P6_3/mmc) and O₂ molecules.", "Magnetism: no moments survive from a start with parallel spins.", "Band gap (revPBE): 1.83 eV, indirect, from R to Γ. The least direct gap is 2.20 eV, at Γ."]}, "run_times": {"this_calculation": ["revPBE single point, 2 runs (5 atoms): 1 s (686 k-points) and 3 s (128 k-points, spin-polarised) on 4 vCPUs (Intel Xeon).", "revPBE relaxation (5 atoms, 128 k-points, 5 steps): 4 s on 4 vCPUs (Intel Xeon).", "revPBE single point with band energies, 2 runs (5 atoms, 128 k-points): 1 s (bands at 4 k-points) and 2 s (bands at 44 k-points) on 4 vCPUs (Intel Xeon).", "Together these used 44 vCPU-seconds."]}}